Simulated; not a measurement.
{"formula": "C11H14BrNO2", "space_group": "P-1", "property": "refractive index and optical absorption", "method": {"name": "r²SCAN+rVV10 by independent particles, moved to HSE06's gap, without excitons, local fields, phonons or spin–orbit coupling", "program": "dft", "known_error": "In our tests on three crystals of molecules or rare-gas atoms the refractive index was 6 to 9% too high, partly because their relaxed cells are denser than the measured ones."}, "notes": ["Local fields, which are strong in a molecule or a molecular ion, would lower the index most along its bonds, and can halve the birefringence, though they hardly changed a carbonate's.", "The onsets rest on HSE06's gap, which is too narrow in such crystals, and leave out excitons, which lower a real edge and so take back much of that error, or reverse it. In our two tests, that gap lay 0.3 and 0.4 eV above the measured edge of absorption.", "Coordinates of k are in the reciprocal axes of the conventional cell.", "The remaining notes are on the crystal's structure and ground state.", "In a crystal of molecules, the gap in r²SCAN+rVV10 was typically 35 to 45% narrower than by G₀W₀ in our tests."], "values": {"refractive_index_at_long_wavelengths": 1.73, "electronic_permittivity": 3.0, "refractive_index_at_589_nm": 1.77, "refractive_index_at_589_nm_by_polarisation": {"at 54° from b": 1.56, "at 38° from c": 1.83, "at 42° from a": 1.89}, "birefringence_at_long_wavelengths": 0.302, "birefringence_at_589_nm": 0.336, "abbe_number": 27, "onset_of_direct_absorption_at_1_per_μm_eV": 4.7, "onset_above_band_gap_eV": 0.0, "onset_of_direct_absorption_at_10_per_μm_eV": 4.74, "direct_absorption_at_589_nm_per_μm": 0, "efficiency_of_an_ideal_solar_cell_0.5_μm_thick_by_direct_absorption_percent": 0.0}, "structure": {"cell": {"a": 7.192, "b": 8.332, "c": 9.55, "alpha": 76.55, "beta": 77.13, "gamma": 79.41}, "sites": [["C", "2i", 0.0128, 0.2113, 0.0459], ["C", "2i", 0.0182, 0.6375, 0.3225], ["C", "2i", 0.0402, 0.246, 0.5885], ["C", "2i", 0.0776, 0.784, 0.4966], ["C", "2i", 0.2056, 0.5522, 0.3134], ["C", "2i", 0.2029, 0.2386, 0.0766], ["C", "2i", 0.2639, 0.6993, 0.4864], ["C", "2i", 0.282, 0.4204, 0.2234], ["C", "2i", 0.303, 0.0736, 0.1523], ["C", "2i", 0.3285, 0.5869, 0.3935], ["C", "2i", 0.3358, 0.3034, 0.9327], ["H", "2i", 0.0263, 0.8715, 0.5692], ["H", "2i", 0.0165, 0.4219, 0.181], ["H", "2i", 0.042, 0.1276, -0.0312], ["H", "2i", 0.0675, 0.6716, 1.0005], ["H", "2i", 0.083, 0.3854, 0.7369], ["H", "2i", 0.078, 0.8449, 0.8532], ["H", "2i", 0.2138, 0.0259, 0.2569], ["H", "2i", 0.3532, 0.5325, 0.8292], ["H", "2i", 0.3244, -0.0184, 0.0832], ["H", "2i", 0.3582, 0.723, 0.5512], ["H", "2i", 0.3611, 0.2102, 0.8635], ["H", "2i", 0.442, 0.0872, 0.1725], ["H", "2i", 0.4747, 0.5236, 0.3828], ["H", "2i", 0.474, 0.3158, 0.956], ["O", "2i", 0.2524, 0.4593, 0.859], ["O", "2i", 0.4563, 0.3643, 0.2032], ["N", "2i", 0.1543, 0.3636, 0.1707], ["Br", "2i", 0.2911, 0.1219, 0.5843]], "relaxed_in": "r²SCAN+rVV10", "starting_structure": "a measured one from the Crystallography Open Database"}, "ground_state": {"method": "r²SCAN+rVV10", "program": "dft", "energy_above_hull_meV_per_atom": 188, "magnetic_order": "none"}, "notes_on_the_results": {"notes": ["Every transition is moved up by 0.87 eV, which makes the least direct gap 4.70 eV, as in HSE06. That is also its band gap, to within 0.02 eV.", "The transition across r²SCAN+rVV10's least direct gap, at the zone-boundary point k = (0.5, 0, 0), is weak: its Kane energy 2|p|²/m is 0.72 eV, as a mean over polarisations. The first transition at that point whose mean Kane energy is 1 eV or more lies 0.77 eV higher. But absorption is strong just above that gap, so the transition across the least direct gap doesn't describe the edge.", "Some polarisation reaches 1 per μm at 4.70 eV, and at 4.80 eV all of them do, a spread of 0.11 eV. The first polarisation lies at 30° from c and the last at 41° from b, 89° apart.", "Up to 12 eV, the mean ε₂, smoothed by 0.1 eV, has peaks of 2.2 at 4.9 eV, 4.4 at 5.8 eV, 1.5 at 7.5 eV and 1.4 at 8.6 eV.", "The remaining notes are on the crystal's structure and ground state.", "Its volume ends 7% smaller than in the measured structure from which it began. The calculation leaves out thermal and zero-point expansion."]}, "run_times": {"this_property": ["HSE06 single point with band energies (58 atoms, 12 k-points, bands at 7 k-points): 18 s on 16 vCPUs (AMD EPYC).", "r²SCAN+rVV10 single point with independent-particle optics (58 atoms, 36 k-points, 217 bands, k·p interpolation between the k-points): 39 s on 16 vCPUs (AMD EPYC).", "r²SCAN+rVV10 single point with independent-particle optics (58 atoms, 36 k-points, 1 k-point for the optics, 86 empty bands): 31 s on 16 vCPUs (AMD EPYC).", "Together these used 23 vCPU-minutes."]}}